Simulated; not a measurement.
{"formula": "NH4H2PO4", "space_group": "P2_12_12_1", "property": "Bader charges", "method": {"name": "r²SCAN+rVV10, with Bader's analysis of the density", "program": "our DFT code", "known_error": "In our tests on over 100 crystals, our DFT code's and VASP's mean charges of an element differed by 0.01 e in the median, and by about 0.3 e at most, in perchlorates, where our DFT code's match a calculation with all the electrons."}, "notes": ["Sites are numbered by element in the order of the structure's list, and are given only where an element's atoms differ by 0.05 e or more.", "A Bader charge is not an oxidation state: in a salt it's usually smaller, and in an alloy it also counts how the atoms share the space.", "Our own script averages the atoms' charges, and gives any maximum of the density on a bond between two like atoms of a non-metal or metalloid to those atoms.", "The remaining notes are on the crystal's structure and ground state.", "A real form can lie above another if it is made at high pressure or temperature. DFT can also misrank two forms, as r²SCAN puts rutile above anatase, and hcp Co above bcc.", "In a crystal of molecules, the gap in r²SCAN+rVV10 was typically 35 to 45% narrower than by G₀W₀ in our tests."], "caution": "The crystal's structure or ground state is in some doubt; see the notes after the results.", "structure": {"cell": {"a": 6.929, "b": 7.76, "c": 8.605}, "sites": [["N", "4a", 0.1549, 0.2426, 0.1722], ["H", "4a", 0.0276, 0.2962, 0.2152], ["H", "4a", 0.0636, 0.4506, 0.8462], ["H", "4a", 0.1617, 0.2681, 0.0553], ["H", "4a", 0.1594, 0.1101, 0.1902], ["H", "4a", 0.1828, 0.6447, 0.008], ["H", "4a", 0.2292, 0.7025, 0.7278], ["P", "4a", 0.1533, 0.2286, 0.6943], ["O", "4a", 0.0295, 0.6418, 0.8661], ["O", "4a", 0.0992, 0.3233, 0.8508], ["O", "4a", 0.1826, 0.8928, 0.2237], ["O", "4a", 0.2123, 0.3817, 0.5837]], "relaxed_in": "r²SCAN+rVV10", "starting_structure": "a calculated one from the Materials Project"}, "values": {"mean_charges_e": {"N": -1.22, "H": 0.57, "P": 3.87, "O": -1.51}, "charges_of_unlike_sites_e": {"H1": 0.53, "H2": 0.67, "H3": 0.5, "H4": 0.53, "H5": 0.67, "H6": 0.5, "O1": -1.53, "O2": -1.49, "O3": -1.55, "O4": -1.48}, "mean_basin_volumes_Å3": {"N": 17.1, "H": 2.1, "P": 2.9, "O": 18.5}}, "ground_state": {"method": "r²SCAN+rVV10", "program": "our DFT code", "energy_above_hull_meV_per_atom": 15, "magnetic_order": "none"}, "notes_on_the_results": {"notes": ["The basins leave out 8% of the cell, where the density is under 0.001 electrons per bohr³.", "The remaining notes are on the crystal's structure and ground state.", "The crystal lies 15 meV per atom above another structure of this formula, one from the Materials Project in space group Fdd2."]}, "run_times": {"this_property": ["Our DFT code, r²SCAN+rVV10 single point with Bader charges (48 atoms, 96 k-points): 30 s on 16 vCPUs (Intel Xeon)."]}}